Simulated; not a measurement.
{"formula": "Y2Zn17", "space_group": "R-3m", "property": "Seebeck coefficient against doping and temperature", "of": {"carriers": "electrons"}, "method": {"name": "Boltzmann equation at a constant relaxation time, on r²SCAN's bands with spin–orbit coupling", "program": "The DFT code and BoltzTraP2 26.3.1", "known_error": "In our tests on six undoped semimetals at 300 K, it had the wrong sign in four, and missed the measured coefficients by 9 to 177 μV/K. In later tests with the DFT code on ScAs and WSi₂, whose bands overlap by over 1 eV, it had the right signs, and missed their small coefficients by up to 7 μV/K. Our only test on a doped crystal whose bands overlap by over 0.1 eV in r²SCAN was Cu₃SbSe₄, which is really a semiconductor, and there it missed measured coefficients by up to 340 μV/K."}, "notes": ["Each mass is that of one parabolic band with as many electrons and the same conductivity or Seebeck coefficient. Those are of the electrons alone, and count the undoped crystal's own among them.", "The values without an axis are for grains of all orientations side by side.", "While one sign of carrier conducts, the coefficient depends on how the relaxation time changes with energy, and not on its length. The second set of values has scattering in proportion to the density of states, which in doped crystals missed measurements by more, nearly always falling short, and sometimes had the wrong sign. Among undoped semimetals it had the measured sign in CoSi, NbP, NbAs, TaAs and ScAs, but on r²SCAN's bands not in Fe₂VAl.", "Doping only moves the Fermi level in the static crystal's bands, which is crude at 10²¹ per cm³. Phonon drag and polarons are left out, and whether the crystal can be so doped or so heated isn't calculated."], "caution": "Some of these results are doubtful; see the notes after them.", "values": {"seebeck_coefficient_microvolt_per_K": null}, "structure": {"cell": {"a": 8.854, "c": 12.968}, "sites": [["Y", "6c", 0, 0, 0.3355], ["Zn", "6c", 0, 0, 0.0992], ["Zn", "9d", 0.5, 0, 0.5], ["Zn", "18f", 0.2955, 0, 0], ["Zn", "18h", 0.1626, 0.8374, 0.4866]], "relaxed_in": "r²SCAN", "starting_structure": "a measured one from the Crystallography Open Database"}, "ground_state": {"method": "r²SCAN", "program": "dft", "energy_above_hull_meV_per_atom": 0, "magnetic_order": "none"}, "notes_on_the_results": {"notes": ["The interpolation misses further points by about 25 meV, which is more than our check allows. So the figures are only a guide, and aren't counted as this crystal's values.", "The undoped crystal's own electrons and holes change the coefficient by 10 μV/K or more up to 10²¹ per cm³ at 300 K, up to 10²¹ at 600 K and up to 10²¹ at 900 K, and the second set's often at heavier doping and lower temperature too. Those values, of which some even have their sign reversed, hang on the overlap, and on giving electrons and holes the same relaxation time. r²SCAN can close a real gap.", "The bands have an overlap of 1.02 eV, against an overlap of 0.83 eV without spin–orbit coupling. A narrow gap or an overlap can change much with the method, and these results with it.", "Within 0.3 eV of their bottom, the conduction bands have minima at a point near k = (0.53, 0, 0.33) (6 valleys) and at a point near k = (0, 0.8, 0.4) (6 valleys, 0.02 eV higher). Here k is in the reciprocal axes of the conventional cell. Valleys with a barrier of under 15 meV between them count as one.", "BoltzTraP2 interpolated the bands from 684 k-points that symmetry leaves distinct, and misses further points in and around the overlap by about 25 meV.", "If the real crystal has a gap, even HSE06 may leave it too narrow or closed, since the structure was relaxed without one, which can move the bonds that set it.", "The undoped values hang on the overlap, and the coefficient above all on the assumption that electrons and holes have the same relaxation time.", "The highest power factor is sought among the dopings of 10¹⁷ to 10²¹ per cm³ that give the coefficient the carriers' own sign, and leave the Fermi level within 0.5 eV of the overlap. At 300, 600 and 900 K it is still rising at one of those limits. At 300, 600 and 900 K its coefficient is under 100 μV/K in size, so the carriers' own conduction of heat would leave a poor thermoelectric."]}, "run_times": {"this_property": ["r²SCAN+SOC single point with band energies, 6 runs (19 atoms, 6×6×6 k-mesh): from 45 s (bands at 26 k-points) to 2.1 min (bands at 162 k-points) on 16 vCPUs (AMD EPYC), summing to 9.8 min.", "BoltzTraP2, band interpolation and Boltzmann transport (19 atoms, 15 bands, 684 irreducible k-points): 25 s on 4 vCPUs (AMD EPYC).", "BoltzTraP2, band interpolation and search for valleys (19 atoms, 15 bands, 684 irreducible k-points): 18 s on 4 vCPUs (AMD EPYC).", "Together these used 2.7 vCPU-hours."]}}